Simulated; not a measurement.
{"formula": "DyMnO3", "space_group": "Pnma", "property": "lattice thermal conductivity", "of": {"temperature_K": 300}, "method": {"name": "the phonons' Boltzmann equation with three-phonon, four-phonon and isotope scattering but none by spins, and wave-like tunnelling between branches, on forces from r²SCAN+U", "program": "Our DFT code, phono3py 4.13 and FourPhonon 1.3, with our own scripts for the force constants", "known_error": "In our test of r²SCAN near 300 K on 44 crystals that are bonded in three dimensions, it lay typically 13% above single crystals' measured values and 50% above polycrystals', and one in ten was off by a factor of 2. None of those was a metal or a magnet, or held hydrogen."}, "notes": ["The conductivity is a mean over directions, for the perfect lattice as it is at 0 K, whether or not that survives to this temperature.", "The force constants were fitted to the forces in 70 randomly displaced supercells, with Born charges found by perturbation theory in our DFT code with PBEsol+U, on the crystal as relaxed in that, with a U of 3.9 eV on Mn.", "The forces are those of the ferromagnetic state that was calculated, at 0 K. Heat that the spins carry is left out, and so is their scattering of phonons. That scattering would lower the lattice's part, above all where the spins are disordered. In our test at 300 K, MnF₂, MnO and MnTe, and NiO and Fe₂O₃ with a U, came out at 0.7 to 1.4 times their measured conductivities, but Cr₂O₃ at 3.4 times.", "The strongest bonds set the cubic forces' share, which says little of a loosely held atom.", "The carriers' medians are weighted by the heat that each mode carries, and that of the free path needn't be the product of the other two. These medians follow whichever modes still carry the heat, so more scattering can raise them.", "Branches are counted from the lowest at each wavevector.", "The phonons' mesh has 315 wavevectors, and a listed mode's share of the heat is that of all its equivalent wavevectors together. The modes nearest Γ also stand for the longer waves that the mesh misses, so their shares, and those of the lowest frequencies, depend on the mesh.", "Tunnelling between branches is in the conductivity, and is left out of the shares of the heat and of the medians.", "The 4f levels of Dy, which scatter phonons and hold heat in a real crystal, are left out.", "The heat capacity and the diffusivity too are the vibrations' alone.", "Wavevectors q are in the reciprocal axes of the conventional cell.", "Our tests of these vibrations against measurement had no crystal with a partly filled 4f shell in the core.", "The remaining notes are on the crystal's structure and ground state.", "Dy is calculated as trivalent, with its 4f electrons held in the core, so their moment and levels are left out. Its PAW file is pslibrary's, regenerated with an added f projector that was set by agreement with VASP.", "In our tests on oxides, the gap in r²SCAN with a U missed measured ones by 0.5 eV on average, and was about as often too wide as too narrow.", "r²SCAN+U can choose the wrong magnetic order, or give one to a crystal that really has none."], "values": {"conductivity_W_per_m_K": 5.6, "conductivity_by_axis_W_per_m_K": {"a": 5.0, "b": 6.4, "c": 5.5}, "isotopically_pure_conductivity_W_per_m_K": 5.7, "conductivity_in_100_nm_grains_W_per_m_K": 4.0, "conductivity_by_axis_within_one_100_nm_grain_W_per_m_K": {"a": 3.4, "b": 4.8, "c": 3.7}, "frequency_below_which_heat_is_carried_in_100_nm_grains_cm-1": {"50%": 81, "90%": 403}, "percent_of_heat_by_the_lowest_three_branches_in_100_nm_grains": 55, "lattice_thermal_diffusivity_mm2_per_s": 2.0, "isochoric_heat_capacity_MJ_per_m3_K": 2.89, "heat_carriers": {"median_free_path_nm": 34, "median_speed_km_per_s": 2.9, "median_lifetime_ps": 12, "percent_of_heat_capacity_that_carries_half_the_heat": 0.77}, "frequency_below_which_heat_is_carried_cm-1": {"50%": 63, "90%": 346}, "percent_of_heat_by_frequency_cm-1": {"0 to 50": 34, "50 to 100": 38, "100 to 150": 9, "150 to 200": 2, "200 to 250": 3, "250 to 300": 3, "300 to 350": 1, "350 to 400": 3, "400 to 450": 2, "over 450": 5}, "percent_of_heat_by_branch": {"1": 21, "2": 23, "3": 25, "4": 2, "5": 1, "6": 1, "7 to 60": 26}, "modes_that_carry_the_most_heat": [{"branch": 3, "at": "q = (0, 0, 1/9)", "equivalent_wavevectors": 2, "frequency_cm-1": 41, "speed_km_per_s": 5.7, "lifetime_ps": 52, "percent_of_heat": 5.6}, {"branch": 1, "at": "q = (1/7, 0, 1/9)", "equivalent_wavevectors": 4, "frequency_cm-1": 33, "speed_km_per_s": 2.9, "lifetime_ps": 62, "percent_of_heat": 3.6}, {"branch": 3, "at": "q = (1/7, 0, 0)", "equivalent_wavevectors": 2, "frequency_cm-1": 45, "speed_km_per_s": 5.3, "lifetime_ps": 26, "percent_of_heat": 3.1}, {"branch": 3, "at": "q = (0, 1/5, 0)", "equivalent_wavevectors": 2, "frequency_cm-1": 54, "speed_km_per_s": 5.5, "lifetime_ps": 20, "percent_of_heat": 2.9}, {"branch": 3, "at": "q = (1/7, 1/5, 0)", "equivalent_wavevectors": 4, "frequency_cm-1": 74, "speed_km_per_s": 5.2, "lifetime_ps": 14, "percent_of_heat": 2.8}, {"branch": 2, "at": "q = (1/7, 1/5, 1/9)", "equivalent_wavevectors": 8, "frequency_cm-1": 45, "speed_km_per_s": 3.0, "lifetime_ps": 24, "percent_of_heat": 2.7}, {"branch": 3, "at": "q = (0, 1/5, 1/9)", "equivalent_wavevectors": 4, "frequency_cm-1": 68, "speed_km_per_s": 5.3, "lifetime_ps": 13, "percent_of_heat": 2.6}, {"branch": 2, "at": "q = (1/7, 0, 0)", "equivalent_wavevectors": 2, "frequency_cm-1": 29, "speed_km_per_s": 3.5, "lifetime_ps": 47, "percent_of_heat": 2.4}], "heat_capacity_weighted_anharmonic_linewidth_percent_of_frequency": 1.9, "cubic_forces_at_classical_thermal_displacements_percent_of_harmonic": 15, "four_phonon_percent_of_heat_carrying_phonons_scattering": 7, "tunnelling_percent_of_conductivity": 8}, "structure": {"cell": {"a": 5.83, "b": 7.379, "c": 5.264}, "sites": [["Dy", "4c", 0.0841, 0.25, 0.4814], ["Mn", "4a", 0, 0, 0], ["O", "4c", 0.4609, 0.25, 0.6152], ["O", "8d", 0.1733, 0.5546, 0.7014]], "relaxed_in": "r²SCAN+U (U = 1.7 eV on Mn)", "starting_structure": "a measured one from the Crystallography Open Database"}, "ground_state": {"method": "r²SCAN+U", "program": "our DFT code", "energy_above_hull_meV_per_atom": 0, "magnetic_order_without_4f_moments": "ferromagnetic"}, "notes_on_the_results": {"notes": ["The conductivity would be 7% higher without four-phonon scattering, and unchanged in the relaxation-time approximation.", "Our own correction for the longest sound waves, which phono3py's mesh samples poorly, gives 15% of the conductivity.", "The grains' walls are taken to scatter every phonon. The conductivity in grains includes 0.43 W/(m K) of tunnelling, which was calculated again with the walls' scattering added to the modes' widths. The values by axis within one grain include tunnelling.", "Tunnelling isn't calculated again for the mean values without four-phonon scattering and with one isotope of each element, but is held at 0.43 W/(m K).", "By the fitted force constants, the lowest optical mode at Γ is 83 cm⁻¹, moving the atoms mostly along b, with 84% of its kinetic energy on Dy and 12% on Mn; and the lowest mode of the waves that double the cell, at q = (0, 1/2, 0), is 72 cm⁻¹, moving the atoms mostly along c, with 72% of its kinetic energy on Dy, 15% on Mn and 13% on O. A mode can be low because its atoms are heavy, so these shares needn't show which atom is held most loosely.", "A separate calculation of its harmonic spectrum, by frozen waves, found no imaginary mode at its own wavevectors.", "The remaining notes are on the crystal's structure and ground state.", "The gap depends on the magnetic order: on the k-points of the final runs in r²SCAN+U, an order with opposed spins at +4.0 meV per Mn has a gap about 0.9 eV wider than the given order's."]}, "run_times": {"this_property": ["Drawing of randomly displaced supercells: 2 s on 4 vCPUs (AMD EPYC).", "Our DFT code, r²SCAN+U single point, 19 runs (spin-polarised): from 69 s (60 atoms, 12 k-points) to 8.9 min (100 atoms, 2×2×2 k-mesh) on 4 vCPUs, summing to 57 min.", "Our DFT code, r²SCAN+U single point, 4 runs (spin-polarised): from 4 s (80 atoms, 2×2×2 k-mesh) to 7 s (100 atoms, 18 k-points) on one H100 GPU, summing to 23 s.", "Our DFT code, r²SCAN+U single point, 51 runs (spin-polarised): from 22 s (60 atoms, 12 k-points) to 2.5 min (60 atoms, 3×3×3 k-mesh) on 16 vCPUs, summing to 54 min.", "Our DFT code, PBEsol+U single point, 6 runs (20 atoms, spin-polarised): from 7 s (24 k-points, light settings) to 98 s (180 k-points) on 4 vCPUs, summing to 3.2 min.", "Our DFT code, PBEsol+U search for the lowest filling of the orbitals, 2 runs (20 atoms, 18 k-points, spin-polarised, light settings): 6 to 8 s each on 4 vCPUs (Intel Xeon 6975P-C).", "Our DFT code, PBEsol+U relaxation (20 atoms, 90 k-points, spin-polarised, 6 steps): 3.7 min on 4 vCPUs (Intel Xeon Platinum 8375C).", "Our DFT code, PBEsol+U single point with band energies (20 atoms, 180 k-points, bands at 127 k-points, spin-polarised): 35 s on 16 vCPUs (Intel Xeon).", "Our DFT code, PBEsol+U single point with band energies, 2 runs (20 atoms, 180 k-points, spin-polarised): 37 s (bands at 19 k-points) and 60 s (bands at 20 k-points) on 4 vCPUs.", "Our DFT code, PBEsol+U DFPT permittivity and Born charges with their ground state (20 atoms, 180 k-points, 720-point k-mesh for the field's response in a reduced basis, spin-polarised): 15 min on 16 vCPUs (AMD EPYC).", "phono3py and FourPhonon, phonon Boltzmann transport with three-phonon scattering and randomly sampled four-phonon processes, after a fit of force constants to given forces (20 atoms, 315 three-phonon q-points): 4.4 min on 16 vCPUs (AMD EPYC).", "Together these used 24 vCPU-hours and 23 s of an H100."]}}